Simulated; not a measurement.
{"formula": "Na2Cr2TaSe6", "space_group": "C2/m", "property": "refractive index and optical absorption", "method": {"name": "r²SCAN by independent particles, moved to HSE06's gap, without excitons, local fields, phonons or spin–orbit coupling", "program": "dft", "known_error": "We have no test on magnets, and in our tests on 54 other crystals with direct gaps over 1.2 eV, it missed the refractive index measured below the gap by 3% on average."}, "notes": ["Spin–orbit coupling, which is left out, may change the gap and this spectrum.", "HSE06 can open a false gap in a magnetic chalcogenide, pnictide or intermetallic compound of V, Cr, Fe, Co or Ni that is really a metal, or make a real gap far too wide: in one of our tests three times the measured one.", "The onsets share the error of HSE06's gap. In our tests on 44 magnetic insulators of 3d metals, HSE06 missed the measured gap, mostly an edge of absorption, by 0.7 eV on average, and was usually too wide.", "Coordinates of k are in the reciprocal axes of the conventional cell.", "The remaining notes are on the crystal's structure and ground state.", "r²SCAN can choose the wrong magnetic order, or give one to a crystal that really has none."], "caution": "Some of these results are doubtful; see the notes after them.", "structure": {"cell": {"a": 6.37, "b": 11.344, "c": 7.304, "beta": 107.03}, "sites": [["Na", "4g", 0, 0.1665, 0], ["Cr", "4h", 0, 0.3338, 0.5], ["Ta", "2c", 0, 0, 0.5], ["Se", "4i", 0.267, 0, 0.2915], ["Se", "8j", 0.2326, 0.1711, 0.7028]], "relaxed_in": "r²SCAN", "starting_structure": "a calculated one from the Alexandria database"}, "values": {"refractive_index_at_long_wavelengths": 3.23, "electronic_permittivity": 10.4, "refractive_index_at_589_nm": 2.57, "refractive_index_at_589_nm_by_polarisation": {"along b": 1.96, "at 6° from c": 2.64, "nearly perpendicular to the bc plane": 3.1}, "birefringence_at_long_wavelengths": 0.954, "birefringence_at_589_nm": 1.134, "abbe_number": null, "onset_of_direct_absorption_at_1_per_μm_eV": 0.85, "onset_above_band_gap_eV": 0.05, "onset_of_direct_absorption_at_10_per_μm_eV": 0.92, "direct_absorption_at_589_nm_per_μm": 17, "efficiency_of_an_ideal_solar_cell_0.5_μm_thick_by_direct_absorption_percent": 25.0}, "ground_state": {"method": "r²SCAN", "program": "dft", "energy_above_hull_meV_per_atom": 59, "magnetic_order": "ferromagnetic", "kind_of_order_is_decided_in_this_method": false}, "notes_on_the_results": {"notes": ["Every transition is moved up by 0.57 eV, which makes the least direct gap 0.85 eV, as in HSE06. The band gap in HSE06 is 0.80 eV, and without phonons nothing is absorbed between the two.", "The transition across r²SCAN's least direct gap, at a point near k = (0.22, 0.56, −0.56), is weak: its Kane energy 2|p|²/m is 0.11 eV, as a mean over polarisations. The first transition at that point whose mean Kane energy is 1 eV or more lies 2.12 eV higher. But absorption is strong just above that gap, so the transition across the least direct gap doesn't describe the edge.", "The polarisations' onsets lie close together: their spread, from where one reaches 1 per μm to where all do, is 0.06 eV.", "Up to 8 eV, the mean ε₂, smoothed by 0.1 eV, has 6 peaks, of which the lowest in energy and the most prominent are 6.3 at 1.0 eV, 5.8 at 1.5 eV, 7.8 at 3.4 eV and 7.7 at 5.0 eV.", "Light of 589 nm lies above the direct gap, so the index there is the real part of a complex one, which we haven't tested and which can change fast with the wavelength. The mean index doesn't rise from 656 nm to 486, where it is 3.26 and 3.17, so it has no Abbe number.", "Sunlight (AM1.5G) offers 54.3 mA/cm² above the band gap of 0.80 eV, of which a film 500 nm thick on a mirror, with no reflection at its front, absorbs 52.2 by direct transitions. With only the radiative loss of a perfect absorber with that gap, a film's efficiency would be 25.0%. That is as uncertain as the absorption near the edge.", "The shift exceeds the gap that it corrects, so the strength of the absorption near the edge is uncertain. Where that absorption is strong, the index is uncertain too, even at long wavelengths. In a magnet one shift for all transitions is crude, and those within an ion's own shell, which colour many such crystals, are missing.", "The remaining notes are on the crystal's structure and ground state.", "The magnetic order is undecided, since the lowest states are too close to rank with confidence.", "Calculated moments can open a gap as narrow as this crystal's in one that is really a metal, as r²SCAN's do in TaSe₂, though a real gap may also be wider."]}, "run_times": {"this_property": ["HSE06 single point with band energies, 4 runs (11 atoms, 30 k-points, spin-polarised): from 49 s (bands at 8 k-points) to 1.9 min (bands at 14 k-points) on 16 vCPUs (Intel Xeon), summing to 5.8 min.", "PBEsol+U single point, 2 runs (11 atoms, 12 k-points, spin-polarised): 9 to 12 s each on 4 vCPUs (Intel Xeon).", "PBEsol+U search for the lowest filling of the orbitals (11 atoms, 12 k-points, spin-polarised, light settings): 97 s on 4 vCPUs (Intel Xeon).", "r²SCAN single point with independent-particle optics (11 atoms, 160 k-points, 80-point k-mesh for the optics, 144 bands, k·p interpolation between the k-points, spin-polarised): 66 s on 16 vCPUs (Intel Xeon).", "r²SCAN single point with independent-particle optics (11 atoms, 160 k-points, 1 k-point for the optics, 30 empty bands, spin-polarised): 55 s on 16 vCPUs (Intel Xeon).", "Together these used 2.2 vCPU-hours."]}}